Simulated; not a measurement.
{"material": "P4₁32 Ta₃Al₂C(100) on Fd-3m YNi₂(100)", "family": "joints between two conductors", "design": {"substrate": "YNi2", "film": "Ta3Al2C", "fit": 1}, "method": "One abrupt interface between two stoichiometric slabs in vacuum, at 0 K, with the film strained to the substrate. Indices are on the axes of each space group's standard setting. Each crystal was relaxed beforehand in r²SCAN+rVV10 in VASP. The learned potential PET-MAD ranked its faces and endings, and with D3 chose the arrangement, and but for magnetic metals and some other magnets set the film's thinning and inner displacements and each slab's far face, which DFT holds as they are. r²SCAN+rVV10 in our DFT code (PAW, 480 eV, dipole correction) relaxed up to 6 Å on each side of the interface, and the same atoms of each slab alone, for up to three pairs of endings. The values are those of the pair with the highest work of separation less the cost of its two cuts, which is the potential's less what the bare slabs gain in DFT.", "check_against_measurements": {"summary": "The works were compared with published values for 30 pairs. The 6 pairs of solid elements, whose values rest on estimated surface energies, were 0.27 J/m² off (root mean square), but the 24 of a metal on a carbide, nitride or boride, mostly measured as liquid drops and then raised by 28% (the median by which the solid metals' calculated surface energies exceed their liquids' measured surface tensions), were 1.3 J/m² too high on average, and their differences hardly beat predicting none (1.15 against 1.26 J/m²). The work functions of 41 faces, nearly all of elements, were 0.31 eV off, and 0.11 eV too low on average. Works between other compounds, and the distance, are unchecked. About a fifth of the library was added after this comparison: most of its magnets, ordered alloys and semimetals, every crystal of over 24 atoms, and those with Pr, Nd or a noble gas.", "properties": {"work of separation": {"bar": "missed, with an error in a change of 1.18 J/m², against a bar of 0.45 and 1.44 for predicting no change", "least_change_taken_as_resolved": "1.45 J/m²"}, "contact potential": {"bar": "missed, with an error in a change of 0.41 eV, against a bar of 0.30 and 0.82 for predicting no change", "least_change_taken_as_resolved": "0.45 eV"}}}, "warnings": ["Nothing tests how far the two crystals would react in time, or whether this interface could be grown. Other faces, endings or oxygen contents can give very different values."], "substrate": {"formula": "YNi2", "space_group": "Fd-3m", "lattice_lengths_A": [7.101, 7.101, 7.101], "face": "(100)", "cells_in_the_ending": 1, "outer_planes_before_relaxing": "Ni₂, Y at 0.9 Å, Ni₂ at 1.8 Å, Y at 2.7 Å", "on_the_relaxed_bare_face": "each element's outermost atom lies at a depth of 0.0 Å for Ni and 0.2 Å for Y", "bare_work_function_eV": 3.97}, "film": {"formula": "Ta3Al2C", "space_group": "P4_132", "lattice_lengths_A": [7.043, 7.043, 7.043], "face": "(100)", "cells_in_the_ending": 1, "outer_planes_before_relaxing": "TaAl, TaC at 0.6 Å, TaAl at 1.0 Å, TaAl at 1.8 Å", "on_the_relaxed_bare_face": "each element's outermost atom lies at a depth of 0.0 Å for Ta, 0.0 Å for Al and 0.4 Å for C", "note": "The lattice lengths are the unstrained crystal's, and the bare levels the strained film's.", "bare_work_function_eV": 4.1}, "fit": "1 cell of Ta₃Al₂C(100) on 2 of YNi₂(100), with [001] along [001], in 50.4 Å² and 84 atoms; the film is strained by +0.8% and +0.8% in the plane and −0.5% along its normal", "values": {"work_of_separation_J_per_m2": 4.02, "shortest_distance_across_A": 2.0, "contact_potential_eV": 0.13}, "standard_errors": {"work_of_separation_J_per_m2": 0.06, "contact_potential_eV": 0.07, "shortest_distance_across_A": 0.03}, "definitions": {"work_of_separation_J_per_m2": "The energy to part the interface into two relaxed slabs, with the film still strained.", "shortest_distance_across_A": "The shortest distance between an atom of the substrate and one of the film.", "contact_potential_eV": "The film's work function less the substrate's, on the bare faces that join.", "standard_errors": "Rough allowances for tied endings, a field in a slab, charge in r²SCAN's bands or a semimetal's gap on the k-mesh. They aren't statistical, and leave out the method's own error."}, "search": ["the learned potential PET-MAD, with D3's dispersion, relaxed 96 placings of 6 pairs of endings, and has a work of separation of 4.42 J/m² for this one", "YNi₂ ends, before relaxing and in one cell of its face, in Ni₂, Y at 0.9 Å, Ni₂ at 1.8 Å, Y at 2.7 Å", "Ta₃Al₂C ends, before relaxing and in one cell of its face, in TaAl, TaC at 0.6 Å, TaAl at 1.0 Å, TaAl at 1.8 Å", "Ta₃Al₂C is chiral, and the search may have laid it in either hand"], "other_endings": ["in the same DFT with Ta₃Al₂C ending in TaC, TaAl at 0.5 Å, TaAl at 1.3 Å, TaC at 1.8 Å, which ranks 0.08 J/m² behind: contact potential +0.27 eV and work of separation 3.90 J/m², with a bare work function of 4.24 eV for Ta₃Al₂C and C–Ni nearest across (its joined cell's furthest atom, of C, moved 0.56 Å)", "in the same DFT with Ta₃Al₂C ending in TaAl, TaAl at 0.9 Å, TaC at 1.4 Å, TaAl at 1.8 Å, which ranks 0.30 J/m² behind: contact potential +0.31 eV and work of separation 3.67 J/m², with a bare work function of 4.28 eV for Ta₃Al₂C and C–Ni nearest across (its joined cell's furthest atom, of Y, moved 1.14 Å)", "another pair of endings ties with the first, in this ranking or in the potential's alone, so its values could have come first"], "bonding": "shortest distance across 2.00 Å (C–Ni, the film's atom first); contacts within 1.17 times their covalent radii and 0.7 Å of both atoms' shortest: C–Ni 2.0 per nm² at 2.00 Å, Ta–Ni 19.8 per nm² at 2.35–3.02 Å, Al–Ni 11.9 per nm² at 2.35–2.67 Å, C–Y 2.0 per nm² at 2.43 Å, Al–Y 2.0 per nm² at 2.92 Å, Ta–Y 4.0 per nm² at 2.96–3.07 Å", "structure": {"cell_A": [[5.021, 5.021, 0.0], [-5.021, 5.021, 0.0], [0.0, 0.0, 38.4]], "symbols": "Y Ni Ni Y Ni Ni Y Ni Ni Y Ni Ni Y Ni Ni Y Ni Ni Y Ni Ni Y Ni Ni Y Ni Ni Y Ni Ni Y Ni Ni Y Ni Ni Y Ni Ni Y Ni Ni Ta Al Ta C Al Ta Ta Al Ta C Al Ta Ta Al Ta C Al Ta Ta Al Ta C Al Ta Ta Al Ta C Al Ta Ta Al Ta C Al Ta Ta Al Ta C Al Ta", "substrate_atoms": 42, "positions_from_the_learned_potential_A": [[0.01, 2.5, 7.27], [-2.51, 6.26, 8.31], [2.51, 3.78, 8.31], [0.0, 10.04, 9.16], [1.23, 2.51, 9.95], [-1.23, 7.53, 9.95], [-2.51, 5.02, 10.9], [0.0, 3.76, 11.75], [0.0, 1.26, 11.76], [2.51, 2.51, 12.64], [-1.26, 5.02, 13.53], [-3.77, 5.02, 13.53], [-0.0, 2.49, 14.41], [-2.49, 6.27, 15.24], [2.52, 3.77, 15.28], [4.89, 5.03, 16.25], [1.39, 2.46, 17.01], [-1.27, 7.53, 17.07], [-2.58, 4.82, 17.77], [0.13, 3.69, 18.66], [0.17, 1.4, 18.81], [0.01, 7.53, 7.27], [2.51, 6.26, 8.31], [-2.51, 3.78, 8.31], [0.0, 5.01, 9.16], [1.23, 7.53, 9.95], [-1.23, 2.51, 9.95], [2.51, 5.02, 10.9], [0.0, 8.78, 11.75], [0.0, 6.28, 11.76], [2.51, 7.53, 12.64], [3.77, 5.02, 13.53], [1.26, 5.02, 13.53], [0.0, 7.55, 14.41], [2.48, 6.28, 15.32], [-2.53, 3.74, 15.26], [0.02, 5.02, 16.16], [1.19, 7.54, 17.11], [-1.22, 2.49, 17.03], [2.36, 5.14, 18.14], [-0.29, 8.92, 19.05], [-0.08, 6.25, 18.9], [0.01, 7.21, 31.13], [2.25, 2.92, 31.1], [-0.2, 4.21, 30.48], [0.44, 9.12, 30.7], [2.29, 5.59, 30.49], [0.21, 1.08, 30.14], [-2.87, 3.36, 29.54], [-1.98, 6.1, 29.4], [-0.75, 8.71, 28.89], [-0.76, 2.83, 29.05], [0.54, 6.13, 28.59], [1.35, 3.26, 28.38], [3.46, 6.29, 27.81], [-3.77, 5.41, 27.61], [-1.17, 4.16, 27.23], [2.98, 4.19, 27.22], [1.24, 7.93, 26.84], [-1.6, 7.08, 26.63], [1.37, 5.02, 26.03], [0.52, 2.2, 25.85], [4.28, 4.6, 25.47], [-0.74, 5.42, 25.47], [-1.98, 2.2, 25.09], [-2.84, 5.0, 24.92], [0.14, 7.07, 24.28], [2.31, 2.92, 24.1], [-0.28, 4.17, 23.72], [0.55, 9.18, 23.73], [2.32, 5.42, 23.31], [0.12, 1.25, 23.18], [-2.83, 3.27, 22.54], [-2.04, 6.17, 22.34], [-0.75, 8.7, 22.05], [-0.72, 2.86, 21.98], [0.56, 6.18, 21.49], [1.35, 3.39, 21.43], [3.62, 6.15, 20.79], [-3.8, 5.22, 20.61], [-1.16, 4.33, 20.49], [3.11, 4.11, 20.24], [1.66, 7.76, 19.69], [-2.29, 7.25, 19.4]], "relaxed_positions_A": [[0.01, 2.5, 7.27], [-2.51, 6.26, 8.31], [2.51, 3.78, 8.31], [0.0, 10.04, 9.16], [1.23, 2.51, 9.95], [-1.23, 7.53, 9.95], [-2.51, 5.02, 10.9], [0.0, 3.76, 11.75], [0.0, 1.26, 11.76], [2.51, 2.51, 12.64], [-1.26, 5.02, 13.53], [-3.77, 5.02, 13.53], [-0.0, 2.48, 14.45], [-2.48, 6.26, 15.27], [2.52, 3.76, 15.29], [4.86, 5.0, 16.27], [1.39, 2.47, 17.01], [-1.26, 7.53, 17.07], [-2.57, 4.8, 17.8], [0.14, 3.67, 18.69], [0.15, 1.38, 18.8], [0.01, 7.53, 7.27], [2.51, 6.26, 8.31], [-2.51, 3.78, 8.31], [0.0, 5.01, 9.16], [1.23, 7.53, 9.95], [-1.23, 2.51, 9.95], [2.51, 5.02, 10.9], [0.0, 8.78, 11.75], [0.0, 6.28, 11.76], [2.51, 7.53, 12.64], [3.77, 5.02, 13.53], [1.26, 5.02, 13.53], [0.01, 7.55, 14.41], [2.48, 6.28, 15.32], [-2.54, 3.75, 15.26], [0.04, 5.04, 16.17], [1.2, 7.52, 17.12], [-1.19, 2.48, 17.04], [2.34, 5.18, 18.21], [-0.3, 8.92, 19.05], [-0.12, 6.24, 18.96], [-0.0, 7.22, 31.18], [2.24, 2.92, 31.15], [-0.21, 4.22, 30.53], [0.43, 9.13, 30.75], [2.28, 5.59, 30.55], [0.2, 1.09, 30.2], [-2.88, 3.37, 29.6], [-1.99, 6.11, 29.46], [-0.76, 8.72, 28.94], [-0.77, 2.83, 29.11], [0.53, 6.14, 28.64], [1.34, 3.27, 28.43], [3.45, 6.3, 27.86], [-3.78, 5.42, 27.67], [-1.18, 4.16, 27.28], [2.97, 4.19, 27.27], [1.23, 7.94, 26.9], [-1.61, 7.09, 26.68], [1.36, 5.03, 26.09], [0.51, 2.2, 25.91], [4.27, 4.61, 25.53], [-0.75, 5.42, 25.53], [-2.0, 2.2, 25.14], [-2.85, 5.02, 24.97], [0.1, 7.08, 24.33], [2.31, 2.94, 24.15], [-0.3, 4.19, 23.74], [0.52, 9.2, 23.77], [2.32, 5.44, 23.37], [0.11, 1.26, 23.21], [-2.85, 3.31, 22.59], [-2.05, 6.19, 22.41], [-0.75, 8.71, 22.07], [-0.73, 2.9, 22.01], [0.58, 6.2, 21.54], [1.35, 3.41, 21.45], [3.63, 6.19, 20.81], [-3.81, 5.24, 20.63], [-1.17, 4.39, 20.51], [3.14, 4.13, 20.25], [1.65, 7.76, 19.72], [-2.35, 7.29, 19.37]], "largest_force_eV_per_A": 0.031}, "run_times": ["structure search with the learned potential PET-MAD and D3 (84 atoms): 293 s on 16 vCPUs (Intel Xeon).", "r²SCAN+rVV10 relaxation of a slab in our DFT code, 7 runs (42 to 84 atoms): 37 to 158 s each on 16 vCPUs (AMD EPYC, Intel Xeon).", "r²SCAN+rVV10 single point of a slab in our DFT code, 7 runs (42 to 84 atoms): 43 to 540 s each on 16 vCPUs (AMD EPYC, Intel Xeon)."]}